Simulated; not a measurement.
{"series": "P on Mg's site in different crystals", "what_changes": "the host, in order of its band gap", "about": "These values are gathered from the members' own records, and the series may have further members that aren't given here. A pair of members is compared in the methods that have both. The methods disagree on it if two put it in opposite orders, each by more than any stated margin, and it's otherwise too close to tell if one is within that margin. Signs are counted likewise. A percentage is null where the mean size is within the margin. Agreement between methods doesn't show that they're right.", "quantities": [{"quantity": "the donor level, at which it stops being positive, in eV below the conduction-band bottom", "methods_and_checks": ["Each member is one guest atom in a supercell at one k-point, corrected for the cell's size, and usually by a larger cell in r²SCAN, which in narrow gaps has four. With VASP its structures were searched for in PBEsol and relaxed in r²SCAN, with rVV10 where that is named. The hybrids HSE06 and DD-RSH-CAM, in our DFT code, start mainly from those and from each other's, and r²SCAN's levels are set against HSE06's band edges, so the three aren't independent. Spin–orbit coupling is left out. Where an element has several sites, members may be on different ones. A value that isn't settled is left out, and the members' own records have further doubts. On 104 measured levels r²SCAN was 14% of the gap off on average, which passed our mark. It missed on 3d metals on a site and in Ge. On 105 measured levels HSE06 was 13% of the gap off on average, which passed our mark. It missed on 3d metals on a site, on interstitials and in Ge. On 98 measured levels DD-RSH-CAM was 16% of the gap off on average, which passed our mark. It missed on 3d metals on a site, on interstitials, in Ge, on single acceptors, on interstitial hydrogen and on 3d metals. The tests of the method as it's run here weren't blind: the calculation, and our rules for which values count, were refined after results on those cases had been seen, though nothing was fitted to them. In earlier blind tests against measurement, all three passed our mark on hydrogen and missed it on single donors, and r²SCAN passed it on 3d metals and missed it on single acceptors. A level in the gap is never negative, so the tally of signs says nothing here."], "members": [{"member": "MgZn7Se8 (F-43m)", "r²SCAN": 0.84, "HSE06": 0.8, "DD-RSH-CAM": 1.18}, {"member": "MgZn3Se4 (P-43m)", "r²SCAN": 0.9, "HSE06": 0.88, "DD-RSH-CAM": 1.26}, {"member": "Mg3CdTe4 (P-43m)", "r²SCAN+rVV10": 1.2, "HSE06": 1.21, "DD-RSH-CAM": 1.53}, {"member": "MgZnSe2 (P-4m2)", "r²SCAN+rVV10": 1.18, "HSE06": 1.14, "DD-RSH-CAM": 1.55}, {"member": "MgZnO2 (Pmc2_1)", "note": "None is counted, though there may be one, in r²SCAN. It isn't settled in HSE06 and DD-RSH-CAM."}, {"member": "MgO (Fm-3m)", "note": "None is counted, though there may be one, in r²SCAN. It isn't settled in HSE06 and DD-RSH-CAM."}, {"member": "MgAl2O4 (Fd-3m)", "note": "It is (+1/−1) in DD-RSH-CAM.", "r²SCAN": 2.08, "HSE06": 1.9, "DD-RSH-CAM": 2.38}, {"member": "MgF2 (P4_2/mnm)", "r²SCAN": 3.36, "HSE06": 3.08, "DD-RSH-CAM": 4.24}], "agreement": {"margin": 0.05, "all methods": {"on_each_member's_sign": {"agree": 6, "disagree": 0}, "on_each_pair's_order": {"agree": 14, "disagree": 0, "too_close_to_tell": 1}}, "DD-RSH-CAM against HSE06": {"on_each_member's_sign": {"agree": 6, "disagree": 0}, "on_each_pair's_order": {"agree": 14, "disagree": 0, "too_close_to_tell": 1}, "mean_difference": 0.522, "mean_absolute_difference_as_percent_of_the_mean_size": 34.7, "mean_absolute_difference_in_changes_between_members_as_percent_of_their_mean_size": 31.2}, "r²SCAN against HSE06": {"on_each_member's_sign": {"agree": 4, "disagree": 0}, "on_each_pair's_order": {"agree": 6, "disagree": 0}, "mean_difference": 0.13, "mean_absolute_difference_as_percent_of_the_mean_size": 7.8, "mean_absolute_difference_in_changes_between_members_as_percent_of_their_mean_size": 11.7}, "r²SCAN+rVV10 against HSE06": {"on_each_member's_sign": {"agree": 2, "disagree": 0}, "on_each_pair's_order": {"agree": 0, "disagree": 0, "too_close_to_tell": 1}, "mean_difference": 0.015, "mean_absolute_difference_as_percent_of_the_mean_size": 2.1, "mean_absolute_difference_in_changes_between_members_as_percent_of_their_mean_size": 71.4}}}, {"quantity": "the acceptor level, at which it turns negative, in eV above the valence-band top", "methods_and_checks": ["Each member is one guest atom in a supercell at one k-point, corrected for the cell's size, and usually by a larger cell in r²SCAN, which in narrow gaps has four. With VASP its structures were searched for in PBEsol and relaxed in r²SCAN, with rVV10 where that is named. The hybrids HSE06 and DD-RSH-CAM, in our DFT code, start mainly from those and from each other's, and r²SCAN's levels are set against HSE06's band edges, so the three aren't independent. Spin–orbit coupling is left out. Where an element has several sites, members may be on different ones. A value that isn't settled is left out, and the members' own records have further doubts. On 104 measured levels r²SCAN was 14% of the gap off on average, which passed our mark. It missed on 3d metals on a site and in Ge. On 105 measured levels HSE06 was 13% of the gap off on average, which passed our mark. It missed on 3d metals on a site, on interstitials and in Ge. On 98 measured levels DD-RSH-CAM was 16% of the gap off on average, which passed our mark. It missed on 3d metals on a site, on interstitials, in Ge, on single acceptors, on interstitial hydrogen and on 3d metals. The tests of the method as it's run here weren't blind: the calculation, and our rules for which values count, were refined after results on those cases had been seen, though nothing was fitted to them. In earlier blind tests against measurement, all three passed our mark on hydrogen and missed it on single donors, and r²SCAN passed it on 3d metals and missed it on single acceptors. A level in the gap is never negative, so the tally of signs says nothing here."], "members": [{"member": "MgZn7Se8 (F-43m)", "r²SCAN": 2.19, "HSE06": 2.21, "DD-RSH-CAM": 2.64}, {"member": "MgZn3Se4 (P-43m)", "r²SCAN": 2.13, "HSE06": 2.15, "DD-RSH-CAM": 2.61}, {"member": "Mg3CdTe4 (P-43m)", "r²SCAN+rVV10": 2.0, "HSE06": 1.93, "DD-RSH-CAM": 2.28}, {"member": "MgZnSe2 (P-4m2)", "r²SCAN+rVV10": 2.42, "HSE06": 2.36, "DD-RSH-CAM": 2.82}, {"member": "MgZnO2 (Pmc2_1)", "note": "None is counted, though there may be one, in r²SCAN. It isn't settled in HSE06 and DD-RSH-CAM."}, {"member": "MgO (Fm-3m)", "note": "None is counted, though there may be one, in r²SCAN. It isn't settled in HSE06 and DD-RSH-CAM."}, {"member": "MgAl2O4 (Fd-3m)", "note": "It is (+1/−1) in DD-RSH-CAM.", "r²SCAN": 5.69, "HSE06": 5.48, "DD-RSH-CAM": 6.86}, {"member": "MgF2 (P4_2/mnm)", "r²SCAN": 7.44, "HSE06": 7.37, "DD-RSH-CAM": 10.43}], "agreement": {"margin": 0.05, "all methods": {"on_each_member's_sign": {"agree": 6, "disagree": 0}, "on_each_pair's_order": {"agree": 14, "disagree": 0, "too_close_to_tell": 1}}, "DD-RSH-CAM against HSE06": {"on_each_member's_sign": {"agree": 6, "disagree": 0}, "on_each_pair's_order": {"agree": 14, "disagree": 0, "too_close_to_tell": 1}, "mean_difference": 1.02, "mean_absolute_difference_as_percent_of_the_mean_size": 28.6, "mean_absolute_difference_in_changes_between_members_as_percent_of_their_mean_size": 43.9}, "r²SCAN against HSE06": {"on_each_member's_sign": {"agree": 4, "disagree": 0}, "on_each_pair's_order": {"agree": 6, "disagree": 0}, "mean_difference": 0.06, "mean_absolute_difference_as_percent_of_the_mean_size": 1.9, "mean_absolute_difference_in_changes_between_members_as_percent_of_their_mean_size": 4.1}, "r²SCAN+rVV10 against HSE06": {"on_each_member's_sign": {"agree": 2, "disagree": 0}, "on_each_pair's_order": {"agree": 1, "disagree": 0}, "mean_difference": 0.065, "mean_absolute_difference_as_percent_of_the_mean_size": 3.0, "mean_absolute_difference_in_changes_between_members_as_percent_of_their_mean_size": 2.3}}}, {"quantity": "formation energy from the elements at 0 K, with the Fermi level in mid-gap, in eV", "methods_and_checks": ["The guest comes from its element at 0 K, and any atom that it replaces returns to its own, so no compound limits their chemical potentials. The Fermi level is in the middle of HSE06's gap, and each method has its own lowest charge there. The elements have r²SCAN's structures and magnetic orders in each method, but for weak moments and moves worth under 0.05 eV, and any change that r²SCAN found in a larger supercell is added in each. Unless it's noted otherwise, the r²SCAN and rev-vdW-DF2 values are VASP's, shifted by our DFT code's difference from it on single points in r²SCAN. The HSE06 value comes from the same code and supercells as its levels, with no dispersion forces. The rev-vdW-DF2 value comes from single points in VASP on r²SCAN's structures and spins, at each charge within 0.5 eV of the lowest in r²SCAN. HSE06's and rev-vdW-DF2's formation energies haven't been checked against measurements."], "members": [{"member": "MgZn7Se8 (F-43m)", "r²SCAN": 4.7, "HSE06": 4.68, "rev-vdW-DF2": 4.07}, {"member": "MgZn3Se4 (P-43m)", "r²SCAN": 4.7, "HSE06": 4.71, "rev-vdW-DF2": 4.06}, {"member": "Mg3CdTe4 (P-43m)", "r²SCAN+rVV10": 4.12, "HSE06": 4.2, "rev-vdW-DF2": 3.59}, {"member": "MgZnSe2 (P-4m2)", "r²SCAN+rVV10": 4.69, "HSE06": 4.7, "rev-vdW-DF2": 4.06}, {"member": "MgZnO2 (Pmc2_1)", "note": "The shift of VASP's values is 0.21 eV downwards.", "r²SCAN": 0.94, "HSE06": 0.49, "rev-vdW-DF2": 1.08}, {"member": "MgO (Fm-3m)", "note": "The charge in mid-gap is +3 in r²SCAN, +1 in rev-vdW-DF2.", "r²SCAN": 5.92, "rev-vdW-DF2": 5.67}, {"member": "MgAl2O4 (Fd-3m)", "r²SCAN": 4.56, "HSE06": 4.43, "rev-vdW-DF2": 4.68}, {"member": "MgF2 (P4_2/mnm)", "r²SCAN": 7.91, "HSE06": 7.58, "rev-vdW-DF2": 7.29}], "agreement": {"margin": 0.1, "all methods": {"on_each_member's_sign": {"agree": 8, "disagree": 0}, "on_each_pair's_order": {"agree": 20, "disagree": 3, "too_close_to_tell": 3}}, "HSE06 against rev-vdW-DF2": {"on_each_member's_sign": {"agree": 7, "disagree": 0}, "on_each_pair's_order": {"agree": 15, "disagree": 3, "too_close_to_tell": 3}, "mean_difference": 0.28, "mean_absolute_difference_as_percent_of_the_mean_size": 12.6, "mean_absolute_difference_in_changes_between_members_as_percent_of_their_mean_size": 28.0}, "r²SCAN against rev-vdW-DF2": {"on_each_member's_sign": {"agree": 6, "disagree": 0}, "on_each_pair's_order": {"agree": 12, "disagree": 2, "too_close_to_tell": 1}, "mean_difference": 0.313, "mean_absolute_difference_as_percent_of_the_mean_size": 8.9, "mean_absolute_difference_in_changes_between_members_as_percent_of_their_mean_size": 17.9}, "r²SCAN+rVV10 against rev-vdW-DF2": {"on_each_member's_sign": {"agree": 2, "disagree": 0}, "on_each_pair's_order": {"agree": 1, "disagree": 0}, "mean_difference": 0.58, "mean_absolute_difference_as_percent_of_the_mean_size": 15.2, "mean_absolute_difference_in_changes_between_members_as_percent_of_their_mean_size": 21.3}}}]}